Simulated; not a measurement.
{"formula": "YPt8P2", "space_group": "C2/m", "property": "optical response and colour of a metal", "method": {"name": "r²SCAN", "program": "dft", "known_error": "In our tests on 21 metals, its reflectance near 633 nm missed the measured one by 4 percentage points in the median, but by 19 to 28 in copper, TiN and AuAl₂, and in an earlier test by 38 in VN."}, "notes": ["The spectrum is that of independent particles, without local fields or spin–orbit coupling. The free electrons' damping isn't calculated, but taken as 0.1 eV. The transitions between bands are smeared by 0.1 eV, and their lifetimes, which would smooth peaks and dips, are left out.", "A reflectance is a flat surface's at normal incidence, and the colour is that of its mirror reflection in daylight. They and ε are means over polarisations. The film is free-standing and has that mean ε, and the sunlight is AM1.5G. The sphere is far smaller than the wavelength, and a value for a range is a mean over photon energy.", "The lowest plasmon is taken as the first energy at which ε₁ rises through zero with an ε₂ under 2, or under 5 if that zero is sharp. The strongest peak of energy loss can lie far higher. Over 8 eV ε₁ often grazes zero, so the plasmon can be many eV wide, and another zero could have counted. Its energy hasn't been tested against measurement."], "structure": {"cell": {"a": 11.89, "b": 4.018, "c": 9.367, "beta": 127.16}, "sites": [["Y", "2a", 0, 0, 0], ["Pt", "4i", 0.0233, 0, 0.3687], ["Pt", "4i", 0.2802, 0, 0.916], ["Pt", "4i", 0.3222, 0, 0.6534], ["Pt", "4i", 0.3338, 0, 0.3473], ["P", "4i", 0.4422, 0, 0.2097]], "relaxed_in": "r²SCAN", "starting_structure": "a calculated one, made by putting other elements into a structure from the Materials Project or the Crystallography Open Database and relaxing it with the learned potential PET-OMat"}, "values": {"unscreened_plasma_energy_of_free_electrons_eV": 3.72, "least_unscreened_plasma_energy_over_polarisations_eV": 3.2, "polarisation_of_plasmon_and_onset": "in the direction in which the crystal conducts best", "lowest_plasmon_eV": 19.69, "interband_onset_eV": null, "reflectance_percent": {"450 nm": 54, "550 nm": 56, "633 nm": 58, "650 nm": 59}, "permittivity_at_633_nm": {"ε1": -2.9, "ε2": 22}, "interband_ε2": {"0.5 eV": 77, "0.75 eV": 54, "1 eV": 39, "1.25 eV": 30, "1.5 eV": 28, "2 eV": 21, "3 eV": 12, "5 eV": 7.5}, "plasmonic_quality_−ε1/ε2_at_633_nm": 0.13, "colour_CIELAB": {"L*": 80, "a*": 0, "b*": 3, "C*": 3}, "sunlight_absorbed_by_an_opaque_piece_percent": 40, "daylight_through_a_10_nm_film_percent": 22, "width_of_hyperbolic_range_eV": 0.0, "absorption_of_a_small_sphere_in_water_um2_per_um3": {"400 to 700 nm": 16, "700 to 1350 nm": 4.6}, "mean_interband_ε2_from_800_to_2500_nm": 43}, "ground_state": {"method": "r²SCAN", "program": "dft", "energy_above_hull_meV_per_atom": 0, "magnetic_order": "none"}, "notes_on_the_results": {"notes": ["The free electrons' plasma energy is 3.72 eV (4.1 at 18° from a, 3.8 along b and 3.2 at 55° from c). The plasmon is given for light polarised in the direction in which the crystal conducts best. That polarisation's ε₁ first rises through zero at 3.86 eV, but with an ε₂ of 8.5 that is too damped to count as a plasmon. The lowest zero that is sharp, or has little loss, is the plasmon at 19.69 eV.", "For light polarised in the direction in which the crystal conducts best, the ε₂ of the transitions between bands is already over 1 at 0.3 eV, the lowest energy that is looked at, so no onset is given. A clear window, in which it stays under 1 just above the plasmon, is looked for only where the plasmon lies under 5 eV.", "At 633 nm, by axis, ε is −7.8 + 21i at 19° from c, −2.5 + 22i along b and 1.4 + 23i at 56° from a. Depending on the polarisation, the reflectance runs from 55 to 62%, a contrast of 7 points.", "The absorption of a small sphere of it in water has no strong, clear peak between 0.5 and 5 eV, but rises to 54 μm² per μm³ by 5 eV. The sphere's plasmon needs ε₁ near −3.5 and a small ε₂.", "From 6.09 eV to 8 eV, the highest that is looked at, ε₁ is negative for one polarisation and positive for another, and that is the widest of several such stretches. But to count as hyperbolic it has to be larger in size than ε₂ in both, and no such range is 0.05 eV wide. Within that stretch it comes nearest at 7.56 eV, where ε is −0.62 + 6.0i nearly perpendicular to the bc plane and 1.1 + 6.4i at 6° from c."]}, "run_times": {"this_property": ["r²SCAN single point with independent-particle optics (11 atoms, 375 k-points, 183 bands, k·p interpolation between the k-points): 72 s on 16 vCPUs (AMD EPYC)."]}}